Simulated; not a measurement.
{"material": "amorphous SiO₂/largely crystalline HfO₂ with an oxide layer of 50% Ca and 50% Sr", "family": "dipole layers between amorphous silica and largely crystalline hafnia", "design": {"dopant": "Sr", "codopant": "Ca", "share": 50}, "added_cations_1e14_per_cm2": {"Ca": 3.63, "Sr": 3.63}, "method": "Learned potentials made this structure. NEP89 quenched the two films, and PET-MAD relaxed them, and then, with every mass set to 25 u, melted the middle of the stack at 5000 K, held it at 3200 K for 4.5 ps, cooled it to 1400 K in 9 ps and then to 100 K, and relaxed it. r²SCAN at 500 eV (PAW, Γ point, dipole correction) then relaxed it for up to 12 steps, towards 0.12 eV/Å. Atoms tagged 0 stayed where the potentials put them, and those tagged 2 moved as one body. The undoped stacks' and crystalline oxides' values were calculated beforehand in the DFT code, with the same PAW files. A threshold shift is the vacuum step of a blank, which is the same stack with a layer of HfO₂, less this stack's.", "check_against_measurements": "This method missed its check: for six elements, differences between mean shifts were 0.32 V off, where 0.25 was allowed and predicting no change gives 0.44. That supports a large change's direction, and not its size. The other quantities are unchecked. No measured shift was compared for Ca. Measured with Sr alone, in other stacks: the most negative of five caps of unknown dose (Kirsch et al., Applied Physics Letters, 2008), whose shifts were 0.25 to 0.6 V in size (Sivasubramani et al., VLSI Symposium 2007).", "limits": "There is no silicon channel, gate metal or fixed charge, and the layer was put at the interface by hand. The potentials have no explicit long-range electrostatics. PET-MAD's energies favour large dipoles more than r²SCAN's do, so it probably exaggerates differences between layers. The slab's free faces can set its gap. The melt's height is fixed by an assumed volume for each oxide, which the added thickness mostly repeats.", "note": "This is one small glass. Its step scatters from glass to glass by 0.6 to 1.2 V, depending on the layer, so only the mean of many is a prediction. A state's shares are as the DFT code divides it among the atoms, and another division would give other shares.", "zero_of_the_shifts": "The blank only adds HfO₂ to HfO₂, which should shift nothing, yet its vacuum step lies 0.26 ± 0.05 V from that of the stack with no layer, for an unknown cause. So the zero of these shifts is unsure by about that much, and those from the blank were mostly more negative than the measured ones.", "threshold_shift_of_all_cells_V": {"mean": -1.178, "standard_error": 0.075, "cells": 127, "mean_from_the_stack_with_no_layer": -0.917}, "r2SCAN": {"vacuum_step_hafnia_less_silica_eV": -0.01, "slab_gap_eV": 2.686, "highest_filled_state_shares": {"Si": 0.07, "O": 0.93, "Hf": 0.0, "Sr": 0.0, "Ca": 0.0}, "lowest_empty_state_shares": {"Si": 0.02, "O": 0.46, "Hf": 0.2, "Sr": 0.02, "Ca": 0.3}, "threshold_shift_V": -2.295, "largest_force_left_eV_per_angstrom": 0.114, "dopants": {"Ca": {"effective_coordination_number": 5.01, "oxygen_bond_angstrom": 2.338, "share_of_its_oxygens_on_Si": 0.58, "share_of_its_oxygens_on_Hf": 0.58}, "Sr": {"effective_coordination_number": 4.86, "oxygen_bond_angstrom": 2.545, "share_of_its_oxygens_on_Si": 0.59, "share_of_its_oxygens_on_Hf": 0.41}}, "Si_O_Si_bridges": 42, "oxygens_on_one_Si": 12, "O_O_bonds": 0}, "structure_from_the_learned_potentials": {"cell_angstrom": [10.5, 10.5, 29.0], "elements": "Si O Si Si Si O O Si O O Si O O O O O Si O Si O O O O Si O Si Si O O O O Si O O O Si Si Si O O O Si Si Si Si O Si O O O O O O Si O O Si O O O O O O O O O Si O O Si O O Hf Hf O O O O Hf O Hf O O O O O O O Hf O O O O Hf Hf O O O Hf Hf O O Hf Hf O O O Hf O O O O O O O Hf Hf O Hf O O O O O O O O Hf O Hf O Hf Hf O O Hf O Hf O Hf O Hf Hf O O Sr O Sr O O Ca O O Ca O Ca O Sr Sr Ca", "tags": "0001010000011000011101010110001101000011101101101010110000110100111010112122212111221112112122221221222122112211222122111122111212112112212211111111111111111111", "positions_angstrom": [[4.517, 4.554, 6.256], [3.075, 4.313, 6.95], [4.161, 9.939, 6.273], [6.37, 6.876, 11.027], [8.043, 7.101, 6.339], [4.451, 0.82, 10.235], [4.951, 3.144, 5.6], [3.866, 0.668, 8.754], [1.1, 3.578, 8.616], [8.564, 9.489, 8.705], [5.426, 1.963, 6.617], [7.36, 0.283, 10.719], [0.284, 2.428, 12.769], [9.339, 2.092, 8.344], [1.422, 2.11, 6.509], [8.844, 5.83, 5.742], [1.598, 0.598, 7.09], [5.3, 7.463, 12.075], [4.215, 0.969, 11.853], [7.133, 8.12, 10.382], [9.036, 8.365, 6.401], [2.358, 6.241, 12.5], [6.899, 2.22, 7.182], [8.293, 5.782, 13.147], [2.257, 0.732, 8.568], [1.636, 7.525, 11.756], [8.091, 9.436, 10.251], [7.51, 6.721, 7.836], [4.508, 1.939, 7.971], [8.569, 0.456, 6.448], [0.759, 8.354, 12.995], [9.673, 8.653, 12.761], [5.689, 4.797, 7.363], [3.181, 3.846, 16.312], [2.621, 10.382, 6.054], [6.006, 6.187, 8.135], [9.541, 4.578, 6.458], [8.461, 1.982, 6.963], [2.927, 8.565, 11.674], [0.757, 7.173, 10.547], [9.318, 9.12, 11.265], [9.264, 9.726, 7.237], [1.747, 4.613, 16.241], [2.801, 5.311, 13.697], [1.624, 3.633, 7.063], [2.521, 3.722, 13.272], [1.86, 2.227, 13.156], [5.227, 0.574, 5.802], [5.789, 6.007, 9.742], [0.638, 4.596, 6.199], [9.547, 4.735, 12.884], [5.017, 7.252, 7.415], [2.223, 1.463, 14.498], [4.208, 8.528, 12.666], [9.304, 4.631, 8.092], [4.519, 5.859, 5.265], [5.155, 7.275, 5.788], [0.322, 10.137, 7.282], [7.272, 5.788, 11.865], [9.173, 9.845, 13.724], [6.736, 7.377, 5.404], [1.781, 5.652, 14.977], [4.384, 8.617, 5.367], [4.37, 9.854, 7.913], [8.9, 7.287, 13.282], [9.686, 3.505, 10.525], [9.558, 3.285, 12.124], [8.979, 3.137, 5.941], [3.96, 8.289, 14.228], [10.008, 3.449, 8.977], [4.328, 5.246, 14.164], [8.157, 2.599, 12.424], [3.64, 2.901, 22.215], [1.834, 6.566, 19.546], [8.883, 1.49, 21.729], [3.642, 1.529, 23.689], [1.893, 4.019, 21.912], [7.148, 0.19, 19.765], [0.141, 2.905, 22.21], [7.152, 2.677, 20.078], [5.395, 1.186, 19.582], [1.571, 5.358, 17.69], [5.389, 1.491, 21.728], [3.638, 6.789, 23.66], [3.728, 2.626, 20.03], [1.989, 10.454, 17.955], [8.803, 2.685, 18.032], [1.895, 9.276, 21.901], [5.376, 6.546, 19.524], [3.586, 0.108, 20.011], [7.141, 4.35, 23.733], [0.204, 7.92, 20.047], [3.637, 4.347, 23.735], [0.144, 8.159, 22.181], [5.389, 5.497, 23.298], [8.889, 4.016, 21.918], [5.117, 10.422, 17.992], [3.646, 9.585, 23.719], [8.893, 0.235, 23.306], [0.197, 9.204, 18.284], [5.388, 4.017, 21.923], [0.143, 4.35, 23.727], [7.143, 8.156, 22.185], [3.782, 3.806, 18.336], [0.14, 6.789, 23.653], [5.386, 6.744, 21.707], [0.114, 5.376, 19.77], [8.845, 6.563, 19.6], [5.398, 9.274, 21.904], [1.893, 6.749, 21.702], [0.027, 2.64, 20.058], [5.513, 5.135, 17.875], [7.138, 1.531, 23.69], [0.145, 9.587, 23.719], [0.142, 1.53, 23.68], [8.839, 1.224, 19.549], [3.645, 8.157, 22.182], [7.138, 6.79, 23.661], [7.128, 3.937, 18.502], [3.63, 7.863, 20.086], [9.117, 7.83, 18.099], [8.776, 5.176, 17.897], [8.885, 6.746, 21.703], [7.147, 9.586, 23.724], [7.117, 5.346, 19.885], [3.565, 5.377, 19.583], [5.465, 2.642, 18.069], [1.892, 5.497, 23.291], [7.089, 7.799, 20.01], [7.138, 2.903, 22.216], [0.125, 0.144, 19.75], [8.746, 10.089, 15.763], [8.89, 5.497, 23.293], [1.923, 7.952, 18.073], [8.999, 0.0, 17.779], [5.396, 0.235, 23.308], [1.896, 1.493, 21.727], [0.016, 3.876, 18.411], [8.893, 9.274, 21.901], [1.896, 0.235, 23.305], [4.773, 10.093, 12.549], [1.88, 1.277, 19.612], [3.607, 9.227, 18.536], [5.073, 7.776, 17.938], [0.023, 9.096, 16.146], [6.698, 2.503, 10.363], [1.861, 2.843, 18.33], [2.017, 9.625, 14.976], [2.652, 1.403, 11.969], [5.235, 2.067, 12.457], [4.4, 3.021, 14.562], [7.884, 1.292, 15.157], [0.309, 3.836, 16.187], [7.259, 0.631, 13.048], [7.476, 8.647, 15.88], [7.016, 9.112, 18.169], [7.734, 5.366, 14.608], [5.562, 6.875, 15.575], [9.498, 6.771, 15.997], [8.894, 3.222, 15.144]]}, "structure_after_r2SCAN": {"cell_angstrom": [10.5, 10.5, 29.0], "elements": "Si O Si Si Si O O Si O O Si O O O O O Si O Si O O O O Si O Si Si O O O O Si O O O Si Si Si O O O Si Si Si Si O Si O O O O O O Si O O Si O O O O O O O O O Si O O Si O O Hf Hf O O O O Hf O Hf O O O O O O O Hf O O O O Hf Hf O O O Hf Hf O O Hf Hf O O O Hf O O O O O O O Hf Hf O Hf O O O O O O O O Hf O Hf O Hf Hf O O Hf O Hf O Hf O Hf Hf O O Sr O Sr O O Ca O O Ca O Ca O Sr Sr Ca", "tags": "0001010000011000011101010110001101000011101101101010110000110100111010112122212111221112112122221221222122112211222122111122111212112112212211111111111111111111", "positions_angstrom": [[4.517, 4.554, 6.256], [3.075, 4.313, 6.95], [4.161, 9.939, 6.273], [6.331, 6.867, 11.012], [8.043, 7.101, 6.339], [4.474, 0.795, 10.216], [4.951, 3.144, 5.6], [3.866, 0.668, 8.754], [1.1, 3.578, 8.616], [8.564, 9.489, 8.705], [5.426, 1.963, 6.617], [7.339, 0.303, 10.661], [0.194, 2.236, 12.643], [9.339, 2.092, 8.344], [1.422, 2.11, 6.509], [8.844, 5.83, 5.742], [1.598, 0.598, 7.09], [5.275, 7.371, 12.127], [4.148, 0.871, 11.823], [7.015, 8.16, 10.368], [9.036, 8.365, 6.401], [2.274, 6.173, 12.476], [6.899, 2.22, 7.182], [8.272, 5.702, 13.057], [2.257, 0.732, 8.568], [1.573, 7.449, 11.696], [8.039, 9.432, 10.229], [7.51, 6.721, 7.836], [4.508, 1.939, 7.971], [8.569, 0.456, 6.448], [0.725, 8.356, 12.915], [9.624, 8.586, 12.704], [5.689, 4.797, 7.363], [2.794, 3.631, 16.205], [2.621, 10.382, 6.054], [6.006, 6.187, 8.135], [9.541, 4.578, 6.458], [8.461, 1.982, 6.963], [2.905, 8.438, 11.555], [0.677, 7.072, 10.514], [9.259, 9.048, 11.213], [9.264, 9.726, 7.237], [1.368, 4.395, 16.098], [2.609, 5.147, 13.63], [1.624, 3.633, 7.063], [2.376, 3.586, 13.103], [1.769, 2.076, 13.027], [5.227, 0.574, 5.802], [5.75, 6.003, 9.726], [0.638, 4.596, 6.199], [9.519, 4.65, 12.828], [5.017, 7.252, 7.415], [2.176, 1.327, 14.371], [4.116, 8.435, 12.625], [9.304, 4.631, 8.092], [4.519, 5.859, 5.265], [5.155, 7.275, 5.788], [0.322, 10.137, 7.282], [7.29, 5.756, 11.748], [9.024, 9.752, 13.648], [6.736, 7.377, 5.404], [1.492, 5.43, 14.838], [4.384, 8.617, 5.367], [4.37, 9.854, 7.913], [8.913, 7.188, 13.231], [9.603, 3.451, 10.506], [9.492, 3.186, 12.11], [8.979, 3.137, 5.941], [3.773, 8.222, 14.169], [10.008, 3.449, 8.977], [4.11, 5.055, 14.177], [8.067, 2.554, 12.443], [3.219, 2.655, 22.067], [1.423, 6.342, 19.407], [8.462, 1.244, 21.582], [3.221, 1.283, 23.541], [1.471, 3.773, 21.765], [6.746, -0.036, 19.611], [-0.28, 2.658, 22.062], [6.739, 2.438, 19.922], [4.998, 0.964, 19.433], [1.11, 5.181, 17.512], [4.967, 1.244, 21.581], [3.216, 6.542, 23.512], [3.319, 2.394, 19.875], [1.605, 10.255, 17.806], [8.403, 2.47, 17.862], [1.474, 9.03, 21.753], [4.973, 6.329, 19.38], [3.186, -0.122, 19.882], [6.719, 4.103, 23.585], [-0.204, 7.691, 19.901], [3.216, 4.1, 23.587], [-0.278, 7.913, 22.033], [4.967, 5.251, 23.151], [8.468, 3.77, 21.77], [4.703, 10.223, 17.836], [3.225, 9.339, 23.571], [8.472, -0.012, 23.159], [-0.195, 8.991, 18.183], [4.967, 3.771, 21.775], [-0.279, 4.103, 23.58], [6.722, 7.909, 22.037], [3.394, 3.585, 18.207], [-0.282, 6.543, 23.505], [4.965, 6.498, 21.559], [-0.296, 5.149, 19.622], [8.431, 6.339, 19.453], [4.976, 9.027, 21.756], [1.471, 6.502, 21.555], [-0.392, 2.417, 19.899], [5.124, 4.922, 17.737], [6.716, 1.285, 23.542], [-0.277, 9.34, 23.571], [-0.279, 1.284, 23.532], [8.436, 1.007, 19.41], [3.223, 7.91, 22.035], [6.716, 6.543, 23.514], [6.726, 3.723, 18.37], [3.227, 7.626, 19.938], [8.724, 7.622, 17.964], [8.37, 4.963, 17.738], [8.463, 6.499, 21.556], [6.726, 9.34, 23.576], [6.715, 5.112, 19.754], [3.143, 5.158, 19.411], [5.07, 2.423, 17.905], [1.471, 5.251, 23.144], [6.674, 7.571, 19.845], [6.716, 2.657, 22.068], [-0.262, -0.072, 19.63], [8.438, 9.907, 15.658], [8.469, 5.251, 23.146], [1.531, 7.742, 17.938], [8.619, -0.214, 17.666], [4.974, -0.011, 23.16], [1.475, 1.246, 21.58], [-0.388, 3.659, 18.267], [8.471, 9.028, 21.754], [1.474, -0.011, 23.157], [4.717, 9.986, 12.482], [1.483, 1.063, 19.468], [3.213, 9.01, 18.418], [4.682, 7.573, 17.799], [-0.289, 8.914, 16.043], [6.605, 2.553, 10.434], [1.458, 2.646, 18.193], [1.808, 9.519, 15.038], [2.572, 1.252, 11.85], [5.127, 1.98, 12.461], [4.174, 2.822, 14.596], [7.559, 1.113, 15.071], [-0.058, 3.61, 16.014], [7.116, 0.533, 12.96], [7.176, 8.468, 15.713], [6.625, 8.913, 18.016], [7.604, 5.274, 14.464], [5.315, 6.727, 15.479], [9.297, 6.58, 15.917], [8.443, 3.099, 15.151]]}, "run_times": ["melt and quench of 2 cells with the learned potential PET-MAD, 64 runs (160 atoms): 1,929 to 5,325 s each on 4 vCPUs (AMD EPYC, Intel Xeon).", "r²SCAN relaxation, 127 runs (160 atoms): 106 to 887 s each on 16 vCPUs (AMD EPYC, Intel Xeon).", "HSE06 single point, 4 runs (160 atoms): 398 to 723 s each on 16 vCPUs (AMD EPYC, Intel Xeon)."]}